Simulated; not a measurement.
{"formula": "Ba2Pd3PtIn4", "space_group": "P-4m2", "property": "relaxed structure and formation energy", "method": {"name": "r²SCAN", "program": "our DFT code", "known_error": "On alloys and other crystals with few anions or none in our tests, it missed measured formation enthalpies by 0.05 eV per atom and volumes by 1.5% on average. Its competing phases and elements may have used any of our builds. Put on one zero, their energies agreed within 0.13 meV per atom in nine of ten, but about one magnetic run in fifty ended in another state."}, "notes": ["A learned potential took the relaxation's first steps, and DFT finished it. No distortion of lower symmetry was looked for, except any that an order of spins or orbitals brings, so the crystal may be unstable against one.", "The values with spin–orbit coupling rest on a further run, with no atom moved. All the others leave it out. In our tests on six compounds, our DFT code and VASP differed by 0.01 eV per atom on average in the coupling's effect on the formation energy.", "The hull is built from a list of measured and predicted phases of these elements, in the same method. Most of those were relaxed by a learned potential and then loosely by DFT, which in a few left the potential's cell as it was.", "In our tests the cohesive energies of 22 transition metals missed by 0.4 eV per atom on average, and a compound carries its elements' errors in proportion.", "The states at the Fermi level are averaged over about 0.1 eV.", "A label such as Pd1 counts that element's sites, in the structure's order.", "The formation energy is relative to bcc Ba, fcc Pd (ferromagnetic in r²SCAN, unlike the real metal; the moments lower that metal by about 10 meV per Pd atom), fcc Pt and tetragonal In.", "Our list of phases has no other structure of this formula, so none was compared."], "values": {"formation_energy_eV_per_atom": -0.704, "energy_above_hull_meV_per_atom": 31, "cohesive_energy_eV_per_atom": 3.87, "band_gap_eV": 0.0, "states_at_fermi_level_per_eV_per_atom": 0.53, "unenhanced_sommerfeld_coefficient_mJ_per_K2_per_mol_of_atoms": 1.25, "density_g_per_cm3": 8.38, "volume_Å3_per_atom": 24.72, "magnetic_order": "none", "formation_energy_with_spin_orbit_eV_per_atom": -0.694, "band_gap_with_spin_orbit_eV": 0.0, "states_at_fermi_level_with_spin_orbit_per_eV_per_atom": 0.54, "dimensions_of_bonding": 3, "is_polar": false, "nearest_neighbours_Å": {"Pd–In": 2.72, "Pt–In": 2.72, "Ba–Pd": 3.47}, "neighbours": {"Ba": "6 Pd (2 at 3.47 and 4 at 3.73 Å), 2 Pt at 3.47 Å and 9 In (4 at 3.64, 4 at 3.70 and 1 at 3.73 Å)", "Pd1": "4 In at 2.72 Å, 4 Pt at 3.42 Å and 4 Ba at 3.47 Å", "Pd2": "5 In (1 at 2.73 and 4 at 2.75 Å) and 4 Ba at 3.73 Å", "Pt": "4 In at 2.72 Å, 4 Pd at 3.42 Å and 4 Ba at 3.47 Å", "In1 and In2": "4 Pd at 2.75 Å, 4 In at 3.42 Å and 4 Ba at 3.70 Å", "In3": "3 Pd (2 at 2.72 and 1 at 2.73 Å), 2 Pt at 2.72 Å and 5 Ba (4 at 3.64 and 1 at 3.73 Å)"}, "lowest_mixture_of_other_formulas": [{"formula": "BaPd3In2", "space_group": "P6mm", "share_of_atoms": 0.6, "formation_energy_eV_per_atom": -0.707, "structure_is_from": "our own calculations"}, {"formula": "BaPtIn2", "space_group": "Cmcm", "share_of_atoms": 0.4, "formation_energy_eV_per_atom": -0.779, "structure_is_from": "the Materials Project"}], "energy_above_that_mixture_meV_per_atom": 31}, "structure": {"cell": {"a": 4.837, "c": 10.565}, "sites": [["Ba", "2g", 0, 0.5, 0.2352], ["Pd", "1a", 0, 0, 0], ["Pd", "2g", 0, 0.5, 0.6242], ["Pt", "1b", 0.5, 0.5, 0], ["In", "1c", 0.5, 0.5, 0.5], ["In", "1d", 0, 0, 0.5], ["In", "2g", 0, 0.5, 0.8823]], "relaxed_in": "r²SCAN", "before_relaxation": {"source": "a calculated one from the Alexandria database", "space_group": "P-4m2", "cell": {"a": 4.841, "c": 10.802}, "sites": [["Ba", "2g", 0, 0.5, 0.2358], ["Pd", "1a", 0, 0, 0], ["Pd", "2g", 0, 0.5, 0.6269], ["Pt", "1b", 0.5, 0.5, 0], ["In", "1c", 0.5, 0.5, 0.5], ["In", "1d", 0, 0, 0.5], ["In", "2g", 0, 0.5, 0.8809]]}}, "notes_on_the_results": {"notes": ["No lower state came from starting with parallel spins."]}, "run_times": {"relaxation_and_ground_state": ["The learned potential PET-MAD, first guess at the structure, which DFT may not use (10 atoms): 16 s on 4 vCPUs (AMD EPYC).", "Our DFT code, r²SCAN single point, 5 runs (10 atoms): from 12 s (128 k-points, light settings) to 30 s (75 k-points, spin-polarised) on 4 vCPUs (AMD EPYC), summing to 2.0 min.", "Our DFT code, r²SCAN relaxation (10 atoms, 192 k-points, 5 steps): 14 s on 16 vCPUs (AMD EPYC).", "Our DFT code, r²SCAN single point with band energies (10 atoms, 192 k-points, bands at 93 k-points): 18 s on 16 vCPUs (AMD EPYC).", "Our DFT code, r²SCAN single point with density of states (10 atoms, 72 k-points, 576-point k-mesh for the density of states): 30 s on 4 vCPUs (AMD EPYC).", "Our DFT code, r²SCAN+SOC single point with density of states (10 atoms, 72 k-points, 576-point k-mesh for the density of states): 28 s on 16 vCPUs (AMD EPYC).", "Together these used 27 vCPU-minutes."]}}